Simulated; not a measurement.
{"formula": "EuIrGe3", "space_group": "I4mm", "property": "the elastic constants, and the bulk, shear and Young's moduli", "method": {"name": "small strains, starting from the crystal as relaxed in vdW-DF3-opt2", "program": "VASP 6.6.1", "run_in": "vdW-DF3-opt2", "as_run": ["VASP strained the relaxed crystal, in vdW-DF3-opt2."], "in_general": "The cell is strained slightly along each independent direction, its atoms are relaxed, and the elastic constants are read from the stresses, in the ground state's own method and magnetic order. The moduli are Hill's means for a dense polycrystal at 0 K. They say how a perfect crystal gives at first, and nothing of when it yields or breaks. Our DFT code, VASP or ABINIT gives the forces and stresses, and our own scripts fit the constants to them. Outside our DFT code they also relax the atoms, and they correct VASP's stress for its cutoff."}, "notes": ["VASP strained the relaxed crystal, in vdW-DF3-opt2."], "structure": {"cell": {"a": 4.431, "c": 10.044}, "sites": [["Eu", "2a", 0, 0, 0], ["Ir", "2a", 0, 0, 0.347], ["Ge", "2a", 0, 0, 0.5843], ["Ge", "4b", 0, 0.5, 0.2418]], "relaxed_in": "vdW-DF3-opt2", "starting_structure": "a calculated one from the Materials Project"}, "values": {"bulk_modulus_in_GPa": null, "shear_modulus_in_GPa": null, "Young's_modulus_in_GPa": null}, "notes_on_the_results": {"notes": ["Stiffness: no result. A strained cell's calculation didn't finish."]}, "run_times": {"this_calculation": ["The learned potential PET-OMat, finite-difference Hessian to precondition DFT's relaxation, 5 runs (10 atoms): 9 to 11 s each on 4 vCPUs (AMD EPYC), summing to 50 s.", "VASP, vdW-DF3-opt2 relaxation in a fixed cell for the elastic constants, 4 runs (10 atoms, 11×11×11 k-mesh, spin-polarised, 3 steps): 2.3 to 4.0 h each on 16 vCPUs, summing to 12 h.", "VASP, vdW-DF3-opt2 relaxation in a fixed cell for the elastic constants, unfinished (10 atoms, 11×11×11 k-mesh, spin-polarised): 6.0 h on 16 vCPUs (AMD EPYC).", "Together these used 294 vCPU-hours."]}}